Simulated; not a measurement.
{"formula": "Nb3Ru3Pd2", "space_group": "Pmmm", "property": "Bader charges", "method": {"name": "r²SCAN, with Bader's analysis of the density", "program": "our DFT code", "known_error": "In our tests on over 100 crystals, our DFT code's and VASP's mean charges of an element differed by 0.01 e in the median, and by about 0.3 e at most, in perchlorates, where our DFT code's match a calculation with all the electrons."}, "notes": ["Sites are numbered by element in the order of the structure's list, and are given only where an element's atoms differ by 0.05 e or more.", "A Bader charge is not an oxidation state: in a salt it's usually smaller, and in an alloy it also counts how the atoms share the space.", "Our own script averages the atoms' charges, and gives any maximum of the density on a bond between two like atoms of a non-metal or metalloid to those atoms.", "Electrons between the atoms, as in an electride, count as an atom's unless the density has a maximum there."], "structure": {"cell": {"a": 3.886, "b": 3.936, "c": 8.02}, "sites": [["Nb", "1a", 0, 0, 0], ["Nb", "2r", 0, 0.5, 0.2733], ["Ru", "1c", 0, 0, 0.5], ["Ru", "1f", 0.5, 0.5, 0], ["Ru", "1h", 0.5, 0.5, 0.5], ["Pd", "2s", 0.5, 0, 0.2564]], "relaxed_in": "r²SCAN", "starting_structure": "a calculated one from the Alexandria database"}, "values": {"mean_charges_e": {"Nb": 1.16, "Ru": -0.58, "Pd": -0.87}, "charges_of_unlike_sites_e": {"Nb1": 1.03, "Nb2": 1.22, "Ru1": -0.42, "Ru2": -0.86, "Ru3": -0.45}, "mean_basin_volumes_Å3": {"Nb": 13.3, "Ru": 16.4, "Pd": 16.7}}, "ground_state": {"method": "r²SCAN", "program": "our DFT code", "energy_above_hull_meV_per_atom": 99, "magnetic_order": "none"}, "run_times": {"this_property": ["Our DFT code, r²SCAN single point with Bader charges (8 atoms, 672 k-points): 49 s on 4 vCPUs (Intel Xeon)."]}}